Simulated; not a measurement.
{"formula": "FeP4", "space_group": "C2/c", "property": "surface energy and band edges", "of": {"face": "(0 0 1)", "terminations": ["P, with P at 0.09 Å and Fe at 0.47 Å beneath it as cut", "P, with P at 0.29 Å and Fe at 0.55 Å beneath it as cut"]}, "method": {"name": "r²SCAN on a slab, with HSE06 for the band edges that are marked so", "program": "dft", "known_error": "In our tests on ten faces, ionisation energies were on average 0.4 eV off in HSE06 and 0.8 in r²SCAN, and up to 1.1 and 1.7 too low (MgO), and seven faces' affinities 0.3 and 0.4 eV off on average, and up to 0.9 and 1.2; the surface energy is untested."}, "notes": ["The slab has no spin, so any moment that Fe would take up at the face is left out.", "The band edges given are the crystal's own.", "Broken P–P bonds may be left dangling, and a face that rebonds can have a far lower energy and other band edges.", "The surface stress is rough: in our test on one face of a metal, it went from 0.8 to 1.9 N/m with the mesh and the thickness.", "The cut breaks 7.6 Fe–P (2.24 to 2.32 Å) and 3.8 P–P (2.25 Å) bonds per nm², for the two new faces together.", "The slab's two sides differ, so its energy and stress are their means, and any pair of numbers is in the order of the terminations.", "The slab is bare and stoichiometric. A learned potential (PET-OMat) chose its cut and starting positions, from which r²SCAN relaxed it, with its middle held. A reconstruction may have been missed.", "The remaining notes are on the crystal's structure and ground state.", "The gap in r²SCAN is typically 20 to 30% too narrow, by our tests."], "caution": "Some of these results are doubtful; see the notes after them.", "values": {"mean_surface_energy_J_per_m2": 1.01, "ionisation_energy_eV": [5.86, 5.88], "electron_affinity_eV": [4.76, 4.78], "ionisation_energy_hse06_eV": [6.23, 6.21], "electron_affinity_hse06_eV": [4.51, 4.48], "work_function_eV": [5.25, 5.27], "mean_tensile_surface_stress_averaged_over_directions_N_per_m": 1.1, "outer_atoms_move_out_from_slab_middle_A": [{"P": -0.12}, {"P": -0.08}]}, "structure": {"cell": {"a": 5.044, "b": 10.38, "c": 11.067, "beta": 91.23}, "sites": [["Fe", "4c", 0.25, 0.25, 0], ["Fe", "4e", 0, 0.576, 0.25], ["P", "8f", 0.0395, 0.407, 0.5498], ["P", "8f", 0.0605, 0.1032, 0.5241], ["P", "8f", 0.2009, 0.0721, 0.7161], ["P", "8f", 0.201, 0.2326, 0.2075]], "relaxed_in": "r²SCAN", "starting_structure": "a measured one from the Crystallography Open Database", "slab": {"atoms": 40, "thickness_A": 22.1, "surface_cell": {"a": 5.04, "b": 5.77, "gamma": 64.1}}}, "ground_state": {"method": "r²SCAN", "program": "dft", "energy_above_hull_meV_per_atom": 0, "magnetic_order": "none"}, "notes_on_the_results": {"notes": ["The slab has no gap, because its faces have states of their own or charge passes between them. Moments or a larger reconstruction could open a gap and lower the energy.", "The band edges in HSE06 rest on its gap for the crystal, of 1.73 eV. If this gap lies between the filled and the empty d levels of Fe, HSE06 may overstate it, since in pyrite it sets such levels over 1 eV farther apart than GW does (Zhang and Jiang, 2021, Front. Chem. 9, 747972).", "HSE06 was run on a mesh that is coarse for a slab with no gap, so its band edges are less sure."]}, "run_times": {"this_property": ["The learned potential PET-OMat, first guess at the structure, which DFT may not use (20 atoms): 12 s on 4 vCPUs (AMD EPYC).", "The learned potential PET-OMat, screening and relaxations of candidate slabs, 4 runs: from 78 s (at most 128 atoms, 1 face) to 14 min (at most 128 atoms, 15 faces) on 16 vCPUs (AMD EPYC), summing to 19 min.", "r²SCAN single point, 13 runs: from 10 s (40 atoms, 8 k-points, cell with vacuum) to 3.1 min (120 atoms, 30 k-points, cell with vacuum) on 16 vCPUs (AMD EPYC), summing to 13 min.", "r²SCAN single point, 2 runs (20 atoms): 10 s (48 k-points) and 18 s (16 k-points, cell with vacuum) on 4 vCPUs (AMD EPYC).", "r²SCAN relaxation in a fixed cell, 9 runs (cell with vacuum): from 11 s (20 atoms, 12 k-points, 5 steps) to 4.8 min (60 atoms, 32 k-points, 14 steps) on 16 vCPUs (AMD EPYC), summing to 13 min.", "HSE06 single point with band energies (20 atoms, 75 k-points, bands at 5 k-points): 45 s on 16 vCPUs (AMD EPYC).", "r²SCAN single point with band energies, 2 runs (20 atoms, bands at 1 k-point): 8 s (24 k-points) and 14 s (75 k-points) on 4 vCPUs (AMD EPYC).", "r²SCAN single point with band energies, 2 runs (cell with vacuum): 1.8 min (60 atoms, 55 k-points, bands at 22 k-points) and 3.7 min (120 atoms, 30 k-points, bands at 14 k-points) on 16 vCPUs (AMD EPYC).", "HSE06 single point, 3 runs (cell with vacuum): from 39 s (20 atoms, 16 k-points) to 6.3 min (80 atoms, 6 k-points) on 16 vCPUs (AMD EPYC), summing to 9.6 min.", "Together these used 16 vCPU-hours.", "These runs were for 3 cuts of its faces together."]}}